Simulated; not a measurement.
{"formula": "Rh4Cu3", "space_group": "I4/mmm", "property": "optical response and colour of a metal", "method": {"name": "r²SCAN", "program": "dft", "known_error": "In our tests on 21 metals, its reflectance near 633 nm missed the measured one by 4 percentage points in the median, but by 19 to 28 in copper, TiN and AuAl₂, and in an earlier test by 38 in VN."}, "notes": ["The spectrum is that of independent particles, without local fields or spin–orbit coupling. The free electrons' damping isn't calculated, but taken as 0.1 eV. The transitions between bands are smeared by 0.1 eV, and their lifetimes, which would smooth peaks and dips, are left out.", "A reflectance is a flat surface's at normal incidence, and the colour is that of its mirror reflection in daylight. They and ε are means over polarisations. The film is free-standing and has that mean ε, and the sunlight is AM1.5G. The sphere is far smaller than the wavelength, and a value for a range is a mean over photon energy.", "r²SCAN puts the filled d bands of Cu too high, so any transitions from them begin too low, in a true metal by some tenths of an eV. These are the figures of the magnetic order that is given, and can change much with that order. The plasma energy and colour can be far off if the moments are false.", "The lowest plasmon is taken as the first energy at which ε₁ rises through zero with an ε₂ under 2, or under 5 if that zero is sharp."], "caution": "The crystal's structure or ground state is in some doubt; see the notes after the results.", "values": {"unscreened_plasma_energy_of_free_electrons_eV": 5.07, "least_unscreened_plasma_energy_over_polarisations_eV": 4.5, "polarisation_of_plasmon_and_onset": "across c", "lowest_plasmon_eV": null, "interband_onset_eV": null, "reflectance_percent": {"450 nm": 69, "550 nm": 73, "633 nm": 74, "650 nm": 74}, "permittivity_at_633_nm": {"ε1": -19, "ε2": 29}, "interband_ε2": {"0.5 eV": 135, "0.75 eV": 107, "1 eV": 81, "1.25 eV": 53, "1.5 eV": 41, "2 eV": 28, "3 eV": 14, "5 eV": 4.9}, "plasmonic_quality_−ε1/ε2_at_633_nm": 0.66, "colour_CIELAB": {"L*": 88, "a*": 0, "b*": 2, "C*": 2}, "sunlight_absorbed_by_an_opaque_piece_percent": 25, "daylight_through_a_10_nm_film_percent": 14, "width_of_hyperbolic_range_eV": 0.0, "absorption_of_a_small_sphere_in_water_um2_per_um3": {"400 to 700 nm": 9.9, "700 to 1350 nm": 2.4}, "mean_interband_ε2_from_800_to_2500_nm": 79}, "structure": {"cell": {"a": 2.687, "c": 25.002}, "sites": [["Rh", "4e", 0, 0, 0.1458], ["Rh", "4e", 0, 0, 0.4271], ["Cu", "2a", 0, 0, 0], ["Cu", "4e", 0, 0, 0.282]], "relaxed_in": "r²SCAN", "starting_structure": "a calculated one from the Alexandria database"}, "ground_state": {"method": "r²SCAN", "program": "dft", "energy_above_hull_meV_per_atom": 51, "magnetic_order": "ferromagnetic", "kind_of_order_is_decided_in_this_method": false}, "notes_on_the_results": {"notes": ["The free electrons' plasma energy is 5.07 eV (5.3 across c and 4.5 along c). The plasmon is given for light polarised across c, where the crystal conducts best. That polarisation's ε₁ first rises through zero at 8.90 eV, but with an ε₂ of 2.2 that is too damped to count as a plasmon. With such a loss a zero counts only if its width is under a fifth of its energy, and this one's width is 5.69 eV. That polarisation has no plasmon up to 24 eV.", "For light polarised across c, the ε₂ of the transitions between bands is already over 1 at 0.3 eV, the lowest energy that is looked at, so no onset is given.", "At 633 nm, depending on the polarisation, it reflects 76% across c and 68% along c, a contrast of 8 points.", "The absorption of a small sphere of it in water has no strong, clear peak between 0.5 and 5 eV, but rises to 109 μm² per μm³ by 5 eV. The sphere's plasmon needs ε₁ near −3.5 and a small ε₂.", "The remaining notes are on the crystal's structure and ground state.", "The magnetic order is undecided, since the lowest states are too close to rank with confidence. DFT often gives a metal weak moments that the real one lacks, so this one's may not be real."]}, "run_times": {"this_property": ["r²SCAN single point with independent-particle optics (7 atoms, 968 k-points, 115 bands, k·p interpolation between the k-points, spin-polarised): 4.0 min on 4 vCPUs (AMD EPYC)."]}}